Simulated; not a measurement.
{"formula": "ScAu2Sn", "space_group": "Fm-3m", "property": "relaxed structure and formation energy", "method": {"name": "r²SCAN", "program": "dft", "known_error": "On alloys and other crystals with few anions or none in our tests, it missed measured formation enthalpies by 0.05 eV per atom and volumes by 1.5% on average. Its competing phases and elements may have used any of our builds. Put on one zero, their energies agreed within 0.13 meV per atom in nine of ten, but about one magnetic run in fifty ended in another state."}, "notes": ["A learned potential took the relaxation's first steps, and DFT finished it. No distortion of lower symmetry was looked for, except any that an order of spins or orbitals brings, so the crystal may be unstable against one.", "The values with spin–orbit coupling rest on a further run, with no atom moved. All the others leave it out.", "The hull is built from a list of measured and predicted phases of these elements, in the same method. Most of those were relaxed by a learned potential and then loosely by DFT, which in a few left the potential's cell as it was.", "In our tests the cohesive energies of 22 transition metals missed by 0.4 eV per atom on average, and a compound carries its elements' errors in proportion.", "The states at the Fermi level are averaged over about 0.1 eV.", "The formation energy is relative to hcp Sc (ferromagnetic in r²SCAN, unlike the real metal; the moments lower that metal by about 40 meV per Sc atom), fcc Au and grey Sn.", "Our list of phases has no other structure of this formula, so none was compared.", "r²SCAN puts grey tin, the reference for Sn, about 0.1 eV per atom too far below white tin, the metal (against the real difference in Mehl et al., arXiv:2010.07168). So a metal's formation energy can be about 0.1 eV too high for each Sn atom, as our fit to measured intermetallics also finds, with a wide scatter. That changes its energy above the hull only where elemental Sn is a competing phase."], "structure": {"cell": {"a": 6.795}, "sites": [["Sc", "4a", 0, 0, 0], ["Au", "8c", 0.25, 0.25, 0.25], ["Sn", "4b", 0.5, 0.5, 0.5]], "relaxed_in": "r²SCAN", "before_relaxation": {"source": "a calculated one from the Alexandria database", "space_group": "Fm-3m", "cell": {"a": 6.854}, "sites": [["Sc", "4a", 0, 0, 0], ["Au", "8c", 0.25, 0.25, 0.25], ["Sn", "4b", 0.5, 0.5, 0.5]]}}, "values": {"formation_energy_eV_per_atom": -0.572, "energy_above_hull_meV_per_atom": 108, "cohesive_energy_eV_per_atom": 4.11, "band_gap_eV": 0.0, "states_at_fermi_level_per_eV_per_atom": 0.33, "unenhanced_sommerfeld_coefficient_mJ_per_K2_per_mol_of_atoms": 0.78, "density_g_per_cm3": 11.81, "volume_Å3_per_atom": 19.61, "magnetic_order": "none", "formation_energy_with_spin_orbit_eV_per_atom": -0.577, "band_gap_with_spin_orbit_eV": 0.0, "states_at_fermi_level_with_spin_orbit_per_eV_per_atom": 0.34, "dimensions_of_bonding": 3, "is_polar": false, "nearest_neighbours_Å": {"Au–Sn": 2.94, "Sc–Au": 2.94}, "neighbours": {"Sc": "8 Au at 2.94 Å and 6 Sn at 3.40 Å", "Au": "4 Sc at 2.94 Å, 4 Sn at 2.94 Å and 6 Au at 3.40 Å", "Sn": "8 Au at 2.94 Å and 6 Sc at 3.40 Å"}, "lowest_mixture_of_other_formulas": [{"formula": "ScAu2", "space_group": "I4/mmm", "share_of_atoms": 0.375, "formation_energy_eV_per_atom": -0.874, "structure_is_from": "the Materials Project"}, {"formula": "ScAuSn", "space_group": "F-43m", "share_of_atoms": 0.375, "formation_energy_eV_per_atom": -0.852, "structure_is_from": "the Materials Project"}, {"formula": "AuSn", "space_group": "P6_3/mmc", "share_of_atoms": 0.25, "formation_energy_eV_per_atom": -0.13, "structure_is_from": "the Materials Project"}], "energy_above_that_mixture_meV_per_atom": 108}, "notes_on_the_results": {"notes": ["The relaxed crystal is itself among the listed phases, one built by analogy with a form of YAu₂Sn.", "No lower state came from starting with parallel spins."]}, "run_times": {"relaxation_and_ground_state": ["The learned potential PET-MAD, first guess at the structure, which DFT may not use (4 atoms): 19 s on 4 vCPUs (Intel Xeon).", "r²SCAN single point, 4 runs (4 atoms): from 3 s (432 k-points, light settings) to 6 s (432 k-points, spin-polarised, light settings) on 4 vCPUs, summing to 20 s.", "r²SCAN relaxation, 2 runs (4 atoms): 7 s (8×8×8 k-mesh, 5 steps) and 9 s (14×14×14 k-mesh, 4 steps) on 4 vCPUs.", "r²SCAN single point with band energies (4 atoms, 8×8×8 k-mesh, bands at 108 k-points): 6 s on 4 vCPUs (AMD EPYC).", "r²SCAN single point with density of states (4 atoms, 12×12×12 k-mesh): 10 s on 4 vCPUs (Intel Xeon).", "r²SCAN+SOC single point with density of states (4 atoms, 12×12×12 k-mesh): 10 s on 16 vCPUs (AMD EPYC).", "Together these used 7.4 vCPU-minutes."]}}